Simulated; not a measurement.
{"formula": "Sc2In4O9", "space_group": "P-3c1", "property": "lattice thermal conductivity", "of": {"temperature_K": 600}, "method": {"name": "the phonons' Boltzmann equation with three-phonon, four-phonon and isotope scattering, and wave-like tunnelling between branches, on forces from r²SCAN", "program": "The DFT code, phono3py 4.13 and FourPhonon 1.3, with our own scripts for the force constants", "known_error": "In our test of r²SCAN near 300 K on 7 crystals with such strongly damped phonons, it was typically a factor of 1.4 from the measured value, and mostly too low."}, "notes": ["The crystal is taken as perfectly ordered, and any mixing of its elements on one kind of site, as in a solid solution, would usually lower the conductivity, and greatly if their masses differ widely.", "The conductivity is a mean over directions, for the perfect lattice as it is at 0 K, whether or not that survives to this temperature.", "The force constants were fitted to the forces in 48 randomly displaced supercells, with Born charges found by perturbation theory with r²SCAN.", "The strongest bonds set the cubic forces' share, which says little of a loosely held atom.", "The carriers' medians are weighted by the heat that each mode carries, and that of the free path needn't be the product of the other two. These medians follow whichever modes still carry the heat, so more scattering can raise them.", "Branches are counted from the lowest at each wavevector.", "The phonons' mesh has 147 wavevectors, and a listed mode's share of the heat is that of all its equivalent wavevectors together. The modes nearest Γ also stand for the longer waves that the mesh misses, so their shares, and those of the lowest frequencies, depend on the mesh.", "Tunnelling between branches is in the conductivity, and is left out of the shares of the heat and of the medians.", "The grains' walls are taken to scatter every phonon. The values by axis within one grain have the bulk crystal's tunnelling.", "An element's sites are numbered in the order in which the structure lists them.", "Wavevectors q are in the reciprocal axes of the conventional cell.", "The remaining notes are on the crystal's structure and ground state.", "The gap in r²SCAN is typically 20 to 30% too narrow, by our tests."], "caution": "Some of these results are doubtful; see the notes after them.", "structure": {"cell": {"a": 5.441, "c": 14.524}, "sites": [["Sc", "4c", 0, 0, 0.1448], ["In", "4d", "1/3", "2/3", 0.0233], ["In", "4d", "1/3", "2/3", 0.3096], ["O", "6f", 0.2903, 0, 0.25], ["O", "12g", 0.0359, 0.3604, 0.9161]], "relaxed_in": "r²SCAN", "starting_structure": "a calculated one from the Alexandria database"}, "values": {"conductivity_W_per_m_K": 4.9, "conductivity_by_axis_W_per_m_K": {"a": 4.9, "b": 4.9, "c": 4.9}, "isotopically_pure_conductivity_W_per_m_K": 4.9, "conductivity_in_100_nm_grains_W_per_m_K": 3.4, "conductivity_by_axis_within_one_100_nm_grain_W_per_m_K": {"a": 3.4, "b": 3.4, "c": 3.2}, "frequency_below_which_heat_is_carried_in_100_nm_grains_cm-1": {"50%": 69, "90%": 165}, "percent_of_heat_by_the_lowest_three_branches_in_100_nm_grains": 56, "lattice_thermal_diffusivity_mm2_per_s": 1.6, "isochoric_heat_capacity_MJ_per_m3_K": 3.13, "heat_carriers": {"median_free_path_nm": 47, "median_speed_km_per_s": 3.2, "median_lifetime_ps": 11, "percent_of_heat_capacity_that_carries_half_the_heat": 0.39}, "frequency_below_which_heat_is_carried_cm-1": {"50%": 65, "90%": 133}, "percent_of_heat_by_frequency_cm-1": {"0 to 40": 14, "40 to 60": 30, "60 to 80": 26, "80 to 100": 15, "100 to 120": 3, "120 to 140": 3, "140 to 160": 2, "160 to 180": 2, "180 to 200": 1, "over 200": 4}, "percent_of_heat_by_branch": {"1": 18, "2": 26, "3": 23, "4": 8, "5": 9, "6": 2, "7 to 90": 14}, "modes_that_carry_the_most_heat": [{"branch": 3, "at": "q = (1/7, 0, 0)", "equivalent_wavevectors": 6, "frequency_cm-1": 69, "speed_km_per_s": 6.5, "lifetime_ps": 13, "percent_of_heat": 11.8}, {"branch": 2, "at": "q = (1/7, 0, 0)", "equivalent_wavevectors": 6, "frequency_cm-1": 34, "speed_km_per_s": 3.4, "lifetime_ps": 29, "percent_of_heat": 7.0}, {"branch": 3, "at": "q = (0, 0, 1/3)", "equivalent_wavevectors": 2, "frequency_cm-1": 47, "speed_km_per_s": 5.9, "lifetime_ps": 34, "percent_of_heat": 6.8}, {"branch": 1, "at": "q = (0, 1/7, 1/3)", "equivalent_wavevectors": 6, "frequency_cm-1": 43, "speed_km_per_s": 3.2, "lifetime_ps": 36, "percent_of_heat": 6.2}, {"branch": 2, "at": "q = (0, 1/7, 1/3)", "equivalent_wavevectors": 6, "frequency_cm-1": 45, "speed_km_per_s": 3.4, "lifetime_ps": 26, "percent_of_heat": 5.1}, {"branch": 5, "at": "q = (1/7, 0, 1/3)", "equivalent_wavevectors": 6, "frequency_cm-1": 83, "speed_km_per_s": 6.0, "lifetime_ps": 7.9, "percent_of_heat": 4.8}, {"branch": 2, "at": "q = (1/7, 0, 1/3)", "equivalent_wavevectors": 6, "frequency_cm-1": 42, "speed_km_per_s": 3.1, "lifetime_ps": 23, "percent_of_heat": 3.9}, {"branch": 1, "at": "q = (1/7, 0, 0)", "equivalent_wavevectors": 6, "frequency_cm-1": 34, "speed_km_per_s": 3.3, "lifetime_ps": 16, "percent_of_heat": 3.7}], "heat_capacity_weighted_anharmonic_linewidth_percent_of_frequency": 4.1, "cubic_forces_at_classical_thermal_displacements_percent_of_harmonic": 23, "four_phonon_percent_of_heat_carrying_phonons_scattering": 9, "tunnelling_percent_of_conductivity": 14}, "ground_state": {"method": "r²SCAN", "program": "dft", "energy_above_hull_meV_per_atom": 41, "magnetic_order": "none"}, "notes_on_the_results": {"notes": ["The conductivity would be 8% higher without four-phonon scattering, and unchanged in the relaxation-time approximation.", "Our own correction for the longest sound waves, which phono3py's mesh samples poorly, gives 19% of the conductivity.", "Tunnelling isn't calculated again for the mean values without four-phonon scattering, with one isotope of each element and in grains, but is held at 0.69 W/(m K).", "By the fitted force constants, the lowest optical mode at Γ is 76 cm⁻¹, moving the atoms mostly perpendicular to c, with 73% of its kinetic energy on In (67% on In1), 17% on O (16% on O2) and 10% on Sc; and the lowest mode of the waves that double the cell, at A, is 39 cm⁻¹, moving the atoms mostly perpendicular to c, with 67% of its kinetic energy on In (34% on In1 and 34% on In2), 20% on O (13% on O2) and 13% on Sc. Under 40 cm⁻¹ the fit can be off by tens of cm⁻¹, and can hide a weak instability.", "At 600 K its phonons are strongly damped. Heat then also shifts their frequencies, which is left out, and can change the value by a third or more.", "A separate calculation of its harmonic spectrum, by frozen waves, found no imaginary mode at its own wavevectors."]}, "run_times": {"this_property": ["Drawing of randomly displaced supercells: 3 s on 4 vCPUs (AMD EPYC).", "r²SCAN single point, 52 runs: from 10 s (90 atoms, 3 k-points) to 64 s (150 atoms, 2×2×2 k-mesh) on 16 vCPUs (AMD EPYC), summing to 19 min.", "r²SCAN DFPT permittivity and Born charges with their ground state (30 atoms, 36 k-points, further k-points of its own for the field's response): 37 s on 16 vCPUs (AMD EPYC).", "phono3py and FourPhonon, phonon Boltzmann transport with three-phonon scattering and randomly sampled four-phonon processes, after a fit of force constants to given forces (30 atoms, 147 three-phonon q-points): 4.6 min on 16 vCPUs (AMD EPYC).", "Together these used 6.4 vCPU-hours."]}}